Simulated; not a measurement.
{"formula": "Ba3Er2Cu2PtO10", "space_group": "C2/m", "property": "band gap and magnetic moments under pressure", "method": {"name": "r²SCAN, from cells of slightly less and more volume with the shape and atoms relaxed, at 0 K", "program": "our DFT code", "known_error": "In our tests of r²SCAN on nine mostly stiff crystals without moments, the gap's dE/d ln V was on average 1.0 eV from the measured one and its dE/dP 7 meV per GPa, though a soft crystal's error per GPa can be many times that, and those tests say nothing of a magnet's slopes; none of those tests used our PAW files with 4f in the core."}, "notes": ["With 4f held in the core, the band edges are those of the other electrons, and the real crystal may have a 4f level between them.", "The slopes leave out spin–orbit coupling, which can change them.", "The remaining notes are on the crystal's structure and ground state.", "Er is calculated as trivalent, with its 4f electrons held in the core, so their moment and levels are left out. Its PAW file is pslibrary's, regenerated with an added f projector that was set by agreement with VASP.", "The ground state's values with spin–orbit coupling are our DFT code's without it, plus the changes that VASP finds in r²SCAN, since our DFT code can't add it with our PAW files that hold 4f electrons in the core.", "r²SCAN can choose the wrong magnetic order, or give one to a crystal that really has none."], "caution": "Some of these results are doubtful; see the notes after them.", "values": {"gap_slope_with_pressure_meV_per_GPa": 2.0, "gap_slope_with_log_volume_eV": -0.24, "least_direct_gap_slope_with_log_volume_eV": -0.09, "log_moment_slope_with_log_volume": 0.06, "hydrostatic_bulk_modulus_GPa": 118}, "structure": {"cell": {"a": 12.417, "b": 5.8, "c": 7.363, "beta": 105.68}, "sites": [["Ba", "2a", 0, 0, 0], ["Ba", "4i", 0.1528, 0, 0.5397], ["Er", "4i", 0.3107, 0, 0.1255], ["Cu", "4i", 0.4104, 0, 0.8004], ["Pt", "2d", 0, 0.5, 0.5], ["O", "4i", 0.3326, 0, 0.4491], ["O", "8j", 0.0183, 0.281, 0.7206], ["O", "8j", 0.184, 0.2714, 0.1262]], "relaxed_in": "r²SCAN", "starting_structure": "a calculated one from the Materials Project"}, "ground_state": {"method": "r²SCAN", "program": "our DFT code", "energy_above_hull_meV_per_atom": 0, "band_gap_eV": 1.48, "band_gap_with_spin_orbit_eV": 1.46, "magnetic_order_without_4f_moments": "antiferromagnetic"}, "notes_on_the_results": {"notes": ["With 2% less and more volume (steps of 0.02 in ln V), and the shape and atoms relaxed, in the same magnetic order, the pressure changes by +2.46 and −2.24 GPa, which is a bulk modulus of 118 GPa. Each 1% of volume changes a by 0.21%, b by 0.31% and c by 0.44%, and the angles too.", "The r²SCAN gap changes by +4 meV when squeezed and by −5 meV when stretched, so dE/d ln V is −0.24 eV and dE/dP is 2.0 meV per GPa.", "The least direct gap changes by +1 meV when squeezed and by −2 meV when stretched, so its dE/d ln V is −0.09 eV and its dE/dP is 0.8 meV per GPa.", "The integral of the spin density's size, which is 0.13 μB per atom, changes by −0.12% when squeezed and by +0.12% when stretched, so d ln m/d ln V is 0.06.", "A slope of under 1 eV in the volume is within the method's error, so even its sign is unsure.", "The remaining notes are on the crystal's structure and ground state.", "Without a U, the gap in r²SCAN of a compound with moments on an open d shell can be several times too narrow."]}, "run_times": {"this_property": ["Our DFT code, r²SCAN relaxation in a fixed cell, 7 runs (18 atoms, 180 k-points, spin-polarised): from 57 s (2 steps) to 1.9 min (5 steps) on 16 vCPUs (AMD EPYC), summing to 10 min.", "Our DFT code, r²SCAN single point with band energies, 3 runs (18 atoms, 180 k-points, spin-polarised): from 43 s (bands at 52 k-points) to 52 s (bands at 60 k-points) on 16 vCPUs (AMD EPYC), summing to 2.4 min.", "Together these used 3.4 vCPU-hours."]}}